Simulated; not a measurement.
{"formula": "RbC4N5", "space_group": "P2_1/c", "property": "relaxed structure and formation energy", "method": {"name": "r²SCAN", "program": "dft", "known_error": "On compounds other than oxides and halides in our tests, it missed measured formation enthalpies by 0.06 eV per atom and volumes by 1.6% on average. Its competing phases and elements may have used one too. Put on one zero, their energies agreed within 0.13 meV per atom in nine of ten, but about one magnetic run in fifty ended in another state."}, "notes": ["A learned potential took the relaxation's first steps, and DFT finished it. No distortion of lower symmetry was looked for, except any that an order of spins or orbitals brings, so the crystal may be unstable against one.", "The hull is built from a list of measured and predicted phases of these elements, in the same method. Most of those were relaxed by a learned potential and then loosely by DFT, which in a few left the potential's cell as it was.", "A label such as C1 counts that element's sites, in the structure's order.", "The formation energy is relative to bcc Rb, graphite and N₂ molecules.", "Our list of phases has no other structure of this formula, so none was compared.", "The gap in r²SCAN is typically 20 to 30% too narrow, by our tests."], "values": {"formation_energy_eV_per_atom": 0.14, "energy_above_hull_meV_per_atom": 294, "cohesive_energy_eV_per_atom": 5.37, "band_gap_eV": 4.15, "gap_is_direct": true, "least_direct_gap_eV": 4.15, "density_g_per_cm3": 1.96, "volume_Å3_per_atom": 17.28, "magnetic_order": "none", "dimensions_of_bonding": 3, "is_polar": false, "nearest_neighbours_Å": {"C–N": 1.16, "N–N": 1.32, "Rb–N": 2.99}, "neighbours": {"Rb": "9 N at 2.99 to 3.24 Å", "C1 and C4": "1 N at 1.16 Å and 1 C at 1.41 Å (N–C–C 179°)", "C2 and C3": "1 N at 1.35 Å and 2 C at 1.40 to 1.41 Å", "N1": "1 N at 1.33 Å, 1 C at 1.35 Å (N–N–C 107°) and 2 Rb at 3.12 and 3.17 Å", "N2": "2 N at 1.32 and 1.33 Å (112° apart) and 2 Rb at 3.07 and 3.23 Å", "N3 and N5": "1 C at 1.16 Å and 2 Rb at 3.05 to 3.24 Å", "N4": "1 N at 1.32 Å, 1 C at 1.35 Å (N–N–C 107°) and 1 Rb at 2.99 Å"}, "lowest_mixture_of_other_formulas": [{"formula": "RbC2N3", "space_group": "P2_1/c", "share_of_atoms": 0.6, "formation_energy_eV_per_atom": -0.251, "structure_is_from": "the Materials Project"}, {"formula": "N2", "space_group": "Pa-3", "share_of_atoms": 0.2, "formation_energy_eV_per_atom": -0.016, "structure_is_from": "the Materials Project"}, {"formula": "C", "share_of_atoms": 0.2}], "energy_above_that_mixture_meV_per_atom": 294}, "measured": ["Measured at 100 K: a = 9.389 Å, b = 10.603 Å, c = 6.924 Å and β = 102.75° (Dalton transactions, 2012; COD 7018539). The relaxed volume is 2.8% larger. In the measured cell, the relaxed fractional coordinates put every atom within 0.08 Å of its measured place.", "Measured: volume 16.81 Å³/atom (100 K, diffraction)."], "structure": {"cell": {"a": 9.424, "b": 10.64, "c": 7.069, "beta": 102.88}, "sites": [["Rb", "4e", 0.1806, 0.1486, 0.4316], ["C", "4e", 0.1922, 0.5445, 0.4852], ["C", "4e", 0.1938, 0.6764, 0.4755], ["C", "4e", 0.3075, 0.7396, 0.0478], ["C", "4e", 0.4516, 0.7367, 0.6467], ["N", "4e", 0.0765, 0.7458, 0.3923], ["N", "4e", 0.1169, 0.6346, 0.9139], ["N", "4e", 0.192, 0.064, 0.9955], ["N", "4e", 0.2548, 0.6224, 0.0066], ["N", "4e", 0.4297, 0.2182, 0.7711]], "relaxed_in": "r²SCAN", "before_relaxation": {"source": "a measured one from the Crystallography Open Database", "space_group": "P2_1/c", "cell": {"a": 9.389, "b": 10.603, "c": 6.924, "beta": 102.75}, "sites": [["Rb", "4e", 0.1781, 0.1463, 0.4374], ["C", "4e", 0.1921, 0.5419, 0.4767], ["C", "4e", 0.1939, 0.676, 0.4698], ["C", "4e", 0.3063, 0.7401, 0.0426], ["C", "4e", 0.454, 0.7367, 0.6448], ["N", "4e", 0.0749, 0.7446, 0.3859], ["N", "4e", 0.1153, 0.634, 0.9091], ["N", "4e", 0.1923, 0.0665, 0.9857], ["N", "4e", 0.2546, 0.6214, 0.0033], ["N", "4e", 0.4282, 0.2187, 0.7733]]}}, "notes_on_the_results": {"notes": ["The relaxed crystal is itself among the listed phases, and the Materials Project or the COD lists a sample in its space group.", "No moments survive from a start with parallel spins.", "The band gap is direct, at Γ. The conduction bands are as low at the zone-boundary point k = (0.5, 0, 0), to within 0.01 eV. Here k is in the reciprocal axes of the conventional cell."]}, "run_times": {"relaxation_and_ground_state": ["The learned potential PET-MAD, first guess at the structure, which DFT may not use (40 atoms): 21 s on 4 vCPUs (AMD EPYC).", "r²SCAN single point, 2 runs (40 atoms): 61 s (60 k-points) and 71 s (20 k-points, spin-polarised) on 4 vCPUs (Intel Xeon).", "r²SCAN relaxation (40 atoms, 20 k-points, 8 steps): 35 s on 4 vCPUs (Intel Xeon 6975P-C).", "r²SCAN single point with band energies, 2 runs (40 atoms, 20 k-points): 60 s (bands at 68 k-points) and 2.3 min (bands at 21 k-points) on 4 vCPUs.", "Together these used 26 vCPU-minutes."]}}